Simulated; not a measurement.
{"formula": "Y2Nb4Ga3C3", "space_group": "C2/c", "property": "electric field gradients and quadrupole couplings", "method": {"name": "r²SCAN", "program": "dft", "known_error": "In our tests on 74 crystals, none a known magnet or with a U, 83 quadrupole couplings lay typically 10% from the measured ones, but small ones can be far off, and in four salts with nearly degenerate d orbitals Fe's Mössbauer splittings were mostly 1.6 to 3 times too large."}, "notes": ["The gradients are for atoms at rest. Vzz is the tensor's principal value of largest size. A coupling is the size of eQVzz/h, for the isotope's tabulated quadrupole moment Q (Stone, IAEA, INDC(NDS)-0833, 2021). A site's number counts its element's sites in the structure's order.", "The gradients are those of the magnetic state, whose order, uneven filling of the orbitals or slight distortion can give a site a gradient or an asymmetry that the structure's symmetry forbids. Where it makes a site's atoms differ, the largest is given. An NQR line leaves out the hyperfine field of that order, which would split it."], "caution": "Some of these results are doubtful; see the notes after them.", "structure": {"cell": {"a": 9.767, "b": 5.623, "c": 14.291, "beta": 103.64}, "sites": [["Y", "8f", 0.04, 0.0801, 0.8849], ["Nb", "8f", 0.1115, 0.4047, 0.0806], ["Nb", "8f", 0.2283, 0.4222, 0.4195], ["Ga", "4e", 0, 0.4329, 0.25], ["Ga", "8f", 0.243, 0.156, 0.2524], ["C", "4c", 0.25, 0.25, 0], ["C", "8f", 0.0868, 0.2605, 0.4999]], "relaxed_in": "r²SCAN", "starting_structure": "a calculated one from the Open Quantum Materials Database"}, "values": {"sites": {"Y": {"Vzz_1e21_V_per_m2": 4.31, "asymmetry": 0.48}, "Nb1": {"Vzz_1e21_V_per_m2": -3.4, "asymmetry": 0.79, "isotope": "93Nb", "quadrupole_coupling_size_MHz": 26.3, "highest_NQR_line_MHz": 4.15}, "Nb2": {"Vzz_1e21_V_per_m2": 3.39, "asymmetry": 0.86, "isotope": "93Nb", "quadrupole_coupling_size_MHz": 26.2, "highest_NQR_line_MHz": 4.1}, "Ga1": {"Vzz_1e21_V_per_m2": -12.5, "asymmetry": 0.04, "Vzz_axis": "at 90° to its shortest bond (to Ga)", "isotope": "69Ga", "quadrupole_coupling_size_MHz": 51.7, "highest_NQR_line_MHz": 25.8}, "Ga2": {"Vzz_1e21_V_per_m2": -13.2, "asymmetry": 0.09, "Vzz_axis": "at 88° to its shortest bond (to Ga)", "isotope": "69Ga", "quadrupole_coupling_size_MHz": 54.6, "highest_NQR_line_MHz": 27.3}, "C1": {"Vzz_1e21_V_per_m2": 1.23, "asymmetry": 0.31}, "C2": {"Vzz_1e21_V_per_m2": -0.76, "asymmetry": 0.36}}}, "ground_state": {"method": "r²SCAN", "program": "dft", "energy_above_hull_meV_per_atom": 34, "magnetic_order": "ferromagnetic", "kind_of_order_is_decided_in_this_method": false}, "notes_on_the_results": {"notes": ["By Löwdin's projections, Ga1's p orbital along the axis of Vzz holds 1.02 electrons, and the two across it 0.70 each on average; Ga2's p orbital along the axis of Vzz holds 1.02 electrons, and the two across it 0.70 each on average. These counts move charge from anions to cations, so they compare only between sites with like neighbours, and to about 0.03 electron. In our tests such counts followed large changes of a gradient, but not always those of about 10%.", "At Y, Nb1, Nb2, C1 and C2, a coarser mesh of k-points may change the gradient by up to a quarter, or by 0.04 × 10²¹ V/m² where it is small.", "Where the asymmetry is near 1, Vzz's sign and axis say little.", "The remaining notes are on the crystal's structure and ground state.", "The magnetic order is undecided, since the lowest states are too close to rank with confidence. DFT often gives a metal weak moments that the real one lacks, so this one's may not be real."]}, "run_times": {"this_property": ["r²SCAN single point with electric field gradients, 2 runs (24 atoms, spin-polarised): 98 s (243 k-points) and 1.7 min (576 k-points) on 16 vCPUs.", "r²SCAN single point (24 atoms, 243 k-points, spin-polarised): 60 s on 16 vCPUs (AMD EPYC).", "Together these used 70 vCPU-minutes."]}}